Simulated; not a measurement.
{"formula": "LiICl6", "space_group": "C2/m", "property": "refractive index and optical absorption", "method": {"name": "r²SCAN with spin–orbit coupling, by independent particles, with the shift that would give HSE06's gap without the coupling, and without excitons, local fields or phonons", "program": "dft", "known_error": "In our tests it missed 15 measured gaps of compounds of Tl, Pb or Bi by 0.4 eV on average, mostly too low, and eight refractive indices were 4% too high."}, "notes": ["Each transition is smeared by 0.1 eV, which limits how well an onset is placed.", "Local fields would lower the index and the absorption most for light polarised perpendicular to its layers. In our tests on four layered semiconductors, that index less the one within the layers was 0.2 to 0.6 too high, so a large birefringence may be half the real one, and a small one many times too small or of the wrong sign.", "The onsets share the error of HSE06's gap. In our tests on 150 semiconductors to which it gave 1 to 4 eV, HSE06 missed the measured gap by 0.3 eV on average, and was up to about 1 eV too narrow in ionic ones.", "The remaining notes are on the crystal's structure and ground state.", "The gap of a halide in r²SCAN+rVV10 is typically 25 to 35% too narrow, by our tests.", "With spin–orbit coupling a gap in r²SCAN+rVV10 is usually too narrow, so it needn't be nearer the real one than the gap without."], "caution": "The crystal's structure or ground state is in some doubt; see the notes after the results.", "structure": {"cell": {"a": 6.364, "b": 10.777, "c": 7.2, "beta": 124.8}, "sites": [["Li", "2a", 0, 0, 0], ["I", "2c", 0, 0, 0.5], ["Cl", "4i", 0.472, 0, 0.7346], ["Cl", "8j", 0.0046, 0.1606, 0.7543]], "relaxed_in": "r²SCAN+rVV10", "starting_structure": "a calculated one from the Alexandria database"}, "values": {"refractive_index_at_long_wavelengths": 2.33, "electronic_permittivity": 5.41, "refractive_index_at_589_nm": 2.61, "refractive_index_at_589_nm_by_polarisation": {"along b": 2.57, "nearly perpendicular to the bc plane": 2.6, "at 3° from c": 2.65}, "birefringence_at_long_wavelengths": 0.072, "birefringence_at_589_nm": 0.076, "abbe_number": 4.2, "onset_of_direct_absorption_at_1_per_μm_eV": 2.78, "onset_above_band_gap_eV": 0.19, "onset_of_direct_absorption_at_10_per_μm_eV": 2.82, "direct_absorption_at_589_nm_per_μm": 0, "efficiency_of_an_ideal_solar_cell_0.5_μm_thick_by_direct_absorption_percent": 6.8}, "ground_state": {"method": "r²SCAN+rVV10", "program": "dft", "energy_above_hull_meV_per_atom": 46, "magnetic_order": "none"}, "notes_on_the_results": {"notes": ["Every transition is moved up by 0.49 eV, which without the coupling would make the least direct gap 3.07 eV, as in HSE06. The coupling narrows r²SCAN's least direct gap by 0.29 eV, to 2.29 eV, which the shift makes 2.78 eV. It narrows r²SCAN's band gap by 0.15 eV, and the same change turns the 2.75 eV in HSE06 into 2.60 eV.", "Up to 10 eV, the mean ε₂, smoothed by 0.1 eV, has peaks of 7.3 at 3.0 eV, 9.2 at 3.7 eV, 6.8 at 4.7 eV and 7.5 at 5.4 eV.", "Sunlight (AM1.5G) offers 5.1 mA/cm² above the band gap of 2.60 eV, of which a film 500 nm thick on a mirror, with no reflection at its front, absorbs 3.2 by direct transitions. With only the radiative loss of a perfect absorber with that gap, a film's efficiency would be 6.8%.", "Without the coupling, by the same functional and shift, absorption would reach 1 per μm at 3.07 eV, which is 0.32 eV above its band gap of 2.75 eV; the index at 589 nm would be 2.56; the Abbe number would be 5.8; a film's efficiency would be 3.3%.", "The remaining notes are on the crystal's structure and ground state.", "The crystal's relaxation moved far from the starting structure."]}, "run_times": {"this_property": ["r²SCAN single point, 2 runs (8 atoms): 6 s (60 k-points) and 11 s (216 k-points) on 4 vCPUs (Intel Xeon).", "r²SCAN single point with band energies, 5 runs (8 atoms, 60 k-points): from 4 s (bands at 11 k-points) to 10 s (bands at 86 k-points) on 4 vCPUs, summing to 29 s.", "HSE06 single point with band energies (8 atoms, 60 k-points, bands at 6 k-points): 13 s on 16 vCPUs (Intel Xeon).", "r²SCAN+SOC single point with band energies (8 atoms, 60 k-points, with a search for the band edges over many further k-points): 11 s on 16 vCPUs (Intel Xeon).", "r²SCAN+SOC single point with independent-particle optics (8 atoms, 100 k-points, 2,700-point k-mesh for the optics, 138 bands): 6.7 min on 16 vCPUs (Intel Xeon).", "r²SCAN single point with independent-particle optics (8 atoms, 100 k-points, 2,700-point k-mesh for the optics, 69 bands): 46 s on 16 vCPUs (Intel Xeon).", "r²SCAN single point with independent-particle optics (8 atoms, 84 k-points, 69 bands, k·p interpolation between the k-points): 30 s on 4 vCPUs (Intel Xeon).", "Together these used 2.2 vCPU-hours."]}}